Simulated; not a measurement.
{"formula": "InGaSb2", "space_group": "I-42d", "property": "second-order optical susceptibility", "method": {"name": "r²SCAN perturbation theory to third order, for the electrons at low frequency with the ions held, on the structure from r²SCAN+rVV10", "program": "The DFT code, with our own scripts for the figures over directions", "known_error": "The error of these figures isn't known, since our tests against measurement counted no such run."}, "notes": ["The response has local fields but no excitons, and keeps r²SCAN's own gap, which is about 0.3 eV on its k-mesh, though a mesh can miss the band edges.", "A direction in square brackets is a lattice vector's.", "If spin–orbit coupling, which this response leaves out, makes the real gap narrower than r²SCAN's is without it, the electrons' response is probably larger, and if it closes or inverts the gap these values don't hold.", "The remaining notes are on the crystal's structure and ground state.", "The ground state's two gaps alone don't show whether spin–orbit coupling has inverted the bands.", "With spin–orbit coupling a gap in r²SCAN+rVV10 is usually too narrow, unless the bands are inverted, so it needn't be nearer the real one than the gap without."], "caution": "The crystal's structure or ground state is in some doubt; see the notes after the results.", "structure": {"cell": {"a": 6.322, "c": 12.56}, "sites": [["In", "4a", 0, 0, 0], ["Ga", "4b", 0, 0, 0.5], ["Sb", "8d", 0.2729, 0.25, 0.125]], "relaxed_in": "r²SCAN+rVV10", "starting_structure": "a calculated one from the Alexandria database"}, "values": {"powder_d_pm_per_V": null, "largest_d_with_pump_and_harmonic_polarised_alike_pm_per_V": null}, "ground_state": {"method": "r²SCAN+rVV10", "program": "dft", "energy_above_hull_meV_per_atom": 5, "magnetic_order": "none"}, "notes_on_the_results": {"notes": ["This run failed a check, so its figures are only in these notes, as calculated, and aren't given as values. In r²SCAN+rVV10 the gap is only 0.28 eV, which is too small for us to rely on a response of third order. In r²SCAN+rVV10 the least direct gap is only 0.28 eV, which is too small for us to rely on a response of third order.", "d = χ⁽²⁾/2 in pm/V, with x, y and z along a, b and c: d₁₄ = +526, and symmetry gives the rest.", "Kurtz and Perry's root mean square over orientations, as for a powder, is 445 pm/V. With the pump and its harmonic polarised alike, d reaches 608 pm/V, along [221].", "The electrons' refractive index at low frequency is 3.963 for light polarised across c and 3.955 along it. Miller's ratio, the powder's d over the cube of the mean susceptibility of 14.7, is 0.140 pm/V. The run bounds its own numerical error at 0.41 pm/V in an entry of d.", "The remaining notes are on the crystal's structure and ground state.", "In r²SCAN+rVV10, a gap as narrow as this crystal's is often half the real one, or less."]}, "run_times": {"this_property": ["r²SCAN DFPT Raman tensors and χ⁽²⁾ with their ground state (8 atoms, 4×4×4 k-mesh, 7×7×7 k-mesh for the density and further k-points of its own for the field's response): 18 min on 16 vCPUs (AMD EPYC)."]}}